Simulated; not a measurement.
{"formula": "Ta3Nb3Rh2", "space_group": "R32", "property": "optical response and colour of a metal", "method": {"name": "r²SCAN", "program": "dft", "known_error": "In our tests on 21 metals, its reflectance near 633 nm missed the measured one by 4 percentage points in the median, but by 19 to 28 in copper, TiN and AuAl₂, and in an earlier test by 38 in VN."}, "notes": ["The spectrum is that of independent particles, without local fields or spin–orbit coupling. The free electrons' damping isn't calculated, but taken as 0.1 eV. The transitions between bands are smeared by 0.1 eV, and their lifetimes, which would smooth peaks and dips, are left out.", "A reflectance is a flat surface's at normal incidence, and the colour is that of its mirror reflection in daylight. They and ε are means over polarisations. The film is free-standing and has that mean ε, and the sunlight is AM1.5G. The sphere is far smaller than the wavelength, and a value for a range is a mean over photon energy. The dip is the lowest clear local minimum from 390 to 750 nm, and its place is only rough.", "The lowest plasmon is taken as the first energy at which ε₁ rises through zero with an ε₂ under 2, or under 5 if that zero is sharp. The strongest peak of energy loss can lie far higher. Over 8 eV ε₁ often grazes zero, so the plasmon can be many eV wide, and another zero could have counted. Its energy hasn't been tested against measurement."], "values": {"unscreened_plasma_energy_of_free_electrons_eV": 3.72, "polarisation_of_plasmon_and_onset": "none, as they are those of the mean ε", "lowest_plasmon_eV": 22.53, "interband_onset_eV": null, "reflectance_percent": {"450 nm": 67, "550 nm": 66, "633 nm": 65, "650 nm": 66}, "permittivity_at_633_nm": {"ε1": -4.8, "ε2": 37}, "dip_in_reflectance": {"wavelength_nm": 600, "reflectance_percent": 63}, "interband_ε2": {"0.5 eV": 98, "0.75 eV": 76, "1 eV": 56, "1.25 eV": 50, "1.5 eV": 51, "2 eV": 36, "3 eV": 20, "5 eV": 12}, "plasmonic_quality_−ε1/ε2_at_633_nm": 0.13, "colour_CIELAB": {"L*": 85, "a*": -2, "b*": -1, "C*": 2}, "sunlight_absorbed_by_an_opaque_piece_percent": 33, "daylight_through_a_10_nm_film_percent": 10, "width_of_hyperbolic_range_eV": 0.0, "absorption_of_a_small_sphere_in_water_um2_per_um3": {"400 to 700 nm": 9.2, "700 to 1350 nm": 2.8}, "mean_interband_ε2_from_800_to_2500_nm": 63}, "structure": {"cell": {"a": 7.274, "c": 8.911}, "sites": [["Ta", "9d", 0.7505, 0, 0], ["Nb", "9e", 0.2504, 0, 0.5], ["Rh", "6c", 0, 0, 0.2482]], "relaxed_in": "r²SCAN", "starting_structure": "a calculated one from the Open Quantum Materials Database"}, "ground_state": {"method": "r²SCAN", "program": "dft", "energy_above_hull_meV_per_atom": 1, "magnetic_order": "none"}, "notes_on_the_results": {"notes": ["The mean ε₁ first rises through zero at 0.34 eV, but with an ε₂ of 122 that is too damped to count as a plasmon. The lowest zero that is sharp, or has little loss, is the plasmon at 22.53 eV.", "Up to 8 eV, the mean ε₂ of the transitions between bands has local peaks of 101 at 0.5 eV and 12 at 4.9 eV. It is already over 1 at 0.3 eV, the lowest energy that is looked at, so no onset is given. A clear window, in which it stays under 1 just above the plasmon, is looked for only where the plasmon lies under 5 eV.", "The absorption of a small sphere of it in water has no strong, clear peak between 0.5 and 5 eV, but rises to 43 μm² per μm³ by 5 eV. The sphere's plasmon needs ε₁ near −3.5 and a small ε₂."]}, "run_times": {"this_property": ["r²SCAN single point with independent-particle optics (8 atoms, 500 k-points, 138 bands, k·p interpolation between the k-points): 1.9 min on 4 vCPUs (AMD EPYC)."]}}